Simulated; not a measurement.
{"formula": "SrPdZrS3", "space_group": "P2_1/m", "property": "plasma frequency and Fermi velocity", "method": {"name": "r²SCAN", "program": "The DFT code and BoltzTraP2 26.3.1", "known_error": "In our tests on 28 metals, its plasma frequencies missed the measured ones by 13% in the median and were mostly too high, most of all in the magnets Fe and FeSn, at 1.7 and 2.6 times the measured."}, "notes": ["BoltzTraP2 interpolated the bands from 13075 irreducible k-points. The sums over the Fermi surface are at 300 K, without spin–orbit coupling. The plasma frequency is Drude's, unscreened. All electrons are taken to have one mean free path λ, which isn't calculated. Correlations that make electrons heavier are left out."], "caution": "Some of these results are doubtful; see the notes after them.", "values": {"plasma_frequency_eV": 0.73, "rms_fermi_velocity_1e5_m_per_s": 1.92, "resistivity_times_mean_free_path_1e-16_ohm_m2": 197, "lowest_plasma_frequency_eV": 0.55, "highest_plasma_frequency_eV": 0.83, "resistivity_times_mean_free_path_along_best_axis_1e-16_ohm_m2": 142, "resistivity_times_mean_free_path_along_worst_axis_1e-16_ohm_m2": 357}, "structure": {"cell": {"a": 7.654, "b": 3.824, "c": 9.07, "beta": 107.58}, "sites": [["Sr", "2e", 0.2354, 0.25, 0.2711], ["Pd", "2e", 0.1247, 0.25, 0.5872], ["Zr", "2e", 0.6937, 0.25, 0.1783], ["S", "2e", 0.0864, 0.25, 0.8493], ["S", "2e", 0.5632, 0.25, 0.8704], ["S", "2e", 0.6992, 0.25, 0.4555]], "relaxed_in": "r²SCAN", "starting_structure": "a calculated one from the Alexandria database"}, "ground_state": {"method": "r²SCAN", "program": "dft", "energy_above_hull_meV_per_atom": 24, "magnetic_order": "none"}, "notes_on_the_results": {"notes": ["The plasma frequency is 0.83 eV along b, 0.76 at 2° from the normal to the bc plane and 0.55 at 2° from c, with a root mean square of 0.73. On their own k-mesh, these sums have 0.11 states per eV and atom at the Fermi level.", "The resistivity times λ is 142 × 10⁻¹⁶ Ω m² along b, 184 at 3° from the normal to the bc plane and 357 at 3° from c, with a harmonic mean of 197.", "In this method it has few carriers, whose number rests on a slight overlap of the bands, so these figures are only rough.", "The remaining notes are on the crystal's structure and ground state.", "The ground state's bands, in r²SCAN, touch or overlap only slightly, and that functional can close a real gap."]}, "run_times": {"this_property": ["r²SCAN single point with band energies, 24 runs (12 atoms, 180 k-points): from 12 s (bands at 84 k-points) to 40 s (bands at 1,308 k-points) on 16 vCPUs (AMD EPYC), summing to 11 min.", "BoltzTraP2, band interpolation and Boltzmann transport, 4 runs (12 atoms, 3 bands): from 2 s (84 irreducible k-points) to 12 s (1,638 irreducible k-points) on 4 vCPUs (AMD EPYC), summing to 21 s.", "BoltzTraP2, band interpolation and Boltzmann transport, 2 runs (12 atoms, 3 bands): 56 s (4,719 irreducible k-points) and 10 min (13,075 irreducible k-points) on 32 vCPUs (AMD EPYC).", "Together these used 8.7 vCPU-hours."]}}